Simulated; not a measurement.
{"formula": "InNbO4", "space_group": "Pnc2", "property": "band gap under pressure", "method": {"name": "r²SCAN, from cells of slightly less and more volume with the shape and atoms relaxed, at 0 K", "program": "our DFT code", "known_error": "In our tests of r²SCAN on nine mostly stiff crystals without moments, the gap's dE/d ln V was on average 1.0 eV from the measured one and its dE/dP 7 meV per GPa, though a soft crystal's error per GPa can be many times that."}, "notes": ["The remaining notes are on the crystal's structure and ground state.", "In a wide-gap oxide of Ti, V, Nb, Ta, Mo or W, the gap in r²SCAN is typically 0 to 15% below the measured edge of absorption, by our tests."], "caution": "Some of these results are doubtful; see the notes after them.", "structure": {"cell": {"a": 5.2, "b": 4.831, "c": 5.808}, "sites": [["In", "2a", 0, 0, 0], ["Nb", "2b", 0.5, 0, 0.3729], ["O", "4c", 0.1947, 0.2097, 0.2873], ["O", "4c", 0.3434, 0.7424, 0.5695]], "relaxed_in": "r²SCAN", "starting_structure": "a guess, made by putting other elements into a known structure and scaling its cell"}, "values": {"gap_slope_with_pressure_meV_per_GPa": null, "gap_slope_with_log_volume_eV": null, "least_direct_gap_slope_with_log_volume_eV": null, "hydrostatic_bulk_modulus_GPa": 163}, "measured": ["Measured on InNbO4 (wolframite, P2/c): bulk modulus 179 GPa.", "Measured on InNbO4 (P2/c): bulk modulus 179 GPa (powder, synchrotron X-ray diffraction under pressure)."], "ground_state": {"method": "r²SCAN", "program": "our DFT code", "energy_above_hull_meV_per_atom": 24, "band_gap_eV": 3.83, "magnetic_order": "none"}, "repeats": [{"of": "a calculation under pressure", "report": ["Where the record gives no value, any figure that this repeat has for it isn't a value either.", "This is VASP's calculation of the response to pressure, in r²SCAN, after the crystal was relaxed again.", "Under pressure: with 2% less and more volume (steps of 0.02 in ln V), and the shape and atoms relaxed, the pressure changes by +3.35 and −3.14 GPa, which is a bulk modulus of 162 GPa.", "The r²SCAN gap changes by +9 meV when squeezed and by −43 meV when stretched. Those make no single slope, as the bottom of the conduction bands moves to another k-point when squeezed. The squeezed side alone gives a dE/d ln V of −0.47 eV and the stretched side −2.15, and neither counts as a result.", "The least direct gap changes by +35 meV when squeezed and by −45 meV when stretched, so its dE/d ln V is −1.99 eV and its dE/dP is 12.2 meV per GPa.", "To allow for noise, this repeat takes a kink 1.5 times as large as a first run would. It may leave a strained cell's shape less fully relaxed, and doesn't refine its search for the band edges."], "run_times": {"this_calculation": ["The learned potential PET-OMat, finite-difference Hessian to precondition DFT's relaxation, 4 runs (12 atoms): 7 to 10 s each on 4 vCPUs, summing to 35 s."]}}], "notes_on_the_results": {"notes": ["With 2% less and more volume (steps of 0.02 in ln V), and the shape and atoms relaxed, the pressure changes by +3.37 and −3.14 GPa, which is a bulk modulus of 163 GPa. Each 1% of volume changes a by 0.30%, b by 0.20% and c by 0.51%.", "The r²SCAN gap changes by +10 meV when squeezed and by −43 meV when stretched. Those make no single slope. The squeezed side alone gives a dE/d ln V of −0.52 eV and the stretched side −2.14, and neither counts as a result.", "The least direct gap changes by +35 meV when squeezed and by −45 meV when stretched. Those make no single slope. The squeezed side alone gives a dE/d ln V of −1.75 eV and the stretched side −2.24, and neither counts as a result.", "The remaining notes are on the crystal's structure and ground state.", "The crystal lies 24 meV per atom above another structure of this formula, a measured one (COD 1524100) in space group P2/c."]}, "run_times": {"this_property": ["Our DFT code, r²SCAN relaxation in a fixed cell, 6 runs (12 atoms, 256 k-points): from 11 s (2 steps) to 18 s (5 steps) on 16 vCPUs (AMD EPYC), summing to 86 s.", "Our DFT code, r²SCAN single point with band energies, 3 runs (12 atoms, 72 k-points): from 13 s (bands at 38 k-points) to 19 s (bands at 59 k-points) on 4 vCPUs (AMD EPYC), summing to 46 s.", "Together these used 26 vCPU-minutes."]}}